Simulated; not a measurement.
{"material": "amorphous SiO₂/largely crystalline HfO₂ with an oxide layer of 50% Dy and 50% Gd", "family": "dipole layers between amorphous silica and largely crystalline hafnia", "design": {"dopant": "Dy", "codopant": "Gd", "share": 50}, "added_cations_1e14_per_cm2": {"Dy": 3.63, "Gd": 3.63}, "method": "Learned potentials made this structure. NEP89 quenched the two films, and PET-MAD relaxed them, and then, with every mass set to 25 u, melted the middle of the stack at 5000 K, held it at 3200 K for 4.5 ps, cooled it to 1400 K in 9 ps and then to 100 K, and relaxed it. r²SCAN in VASP at 420 eV (PAW, Γ point, dipole correction) then relaxed it for up to 12 steps, towards 0.12 eV/Å. Atoms tagged 0 stayed where the potentials put them, and those tagged 2 moved as one body. A threshold shift is the vacuum step of a blank, which is the same stack with a layer of HfO₂, less this stack's. The learned potential is poor for open 4f shells, so it melted Y in place of Dy, and only the DFT relaxation tells the two apart. There Dy is trivalent, with its 4f electrons held in the core, so their levels are left out of the gap. The learned potential is poor for open 4f shells, so it melted Y in place of Gd, and only the DFT relaxation tells the two apart. There Gd is trivalent, with its 4f electrons held in the core, so their levels are left out of the gap. Our DFT code has no PAW file of Eu, Gd or Yb with 4f in the core, so VASP calculated these cells. The undoped ones are our DFT code's.", "check_against_measurements": "This method missed its check: for six elements, differences between mean shifts were 0.32 V off, where 0.25 was allowed and predicting no change gives 0.44. That supports a large change's direction, and not its size. The other quantities are unchecked. Measured with Dy alone, in other stacks: about −0.25 V from a 1 nm cap, of which an unknown share reached the interface (Van Elshocht et al., Journal of Vacuum Science and Technology B 27, 209, 2009). Measured with Gd alone, in other stacks: about −0.35 V from a cap of unknown dose, though +0.11 V without the gate's silicon overlayer (Caraveo-Frescas et al., Applied Physics Letters, 2012).", "limits": "There is no silicon channel, gate metal or fixed charge, and the layer was put at the interface by hand. The potentials have no explicit long-range electrostatics. PET-MAD's energies favour large dipoles more than r²SCAN's do, so it probably exaggerates differences between layers. The slab's free faces can set its gap. The melt's height is fixed by an assumed volume for each oxide, which the added thickness mostly repeats.", "note": "This is one small glass. Its step scatters from glass to glass by 0.6 to 1.2 V, depending on the layer, so only the mean of many is a prediction. A state's shares are of its weight inside VASP's PAW spheres, and another division would give other shares.", "caution": "Some of these results are doubtful; see the notes after them.", "zero_of_the_shifts": "The blank only adds HfO₂ to HfO₂, which should shift nothing, yet its vacuum step lies 0.26 ± 0.05 V from that of the stack with no layer, for an unknown cause. So the zero of these shifts is unsure by about that much, and those from the blank were mostly more negative than the measured ones.", "threshold_shift_of_all_cells_V": {"mean": -0.397, "standard_error": 0.07, "cells": 128, "mean_from_the_stack_with_no_layer": -0.133}, "r2SCAN": {"vacuum_step_hafnia_less_silica_eV": -0.332, "slab_gap_eV": 3.985, "highest_filled_state_shares": {"O": 0.94, "Si": 0.0, "Hf": 0.06, "Gd": 0.0, "Dy": 0.0}, "lowest_empty_state_shares": {"O": 0.33, "Si": 0.12, "Hf": 0.07, "Gd": 0.05, "Dy": 0.43}, "threshold_shift_V": -2.054, "largest_force_left_eV_per_angstrom": 0.103, "dopants": {"Dy": {"effective_coordination_number": 4.84, "oxygen_bond_angstrom": 2.23, "share_of_its_oxygens_on_Si": 0.67, "share_of_its_oxygens_on_Hf": 0.39}, "Gd": {"effective_coordination_number": 5.47, "oxygen_bond_angstrom": 2.3, "share_of_its_oxygens_on_Si": 0.35, "share_of_its_oxygens_on_Hf": 0.65}}, "Si_O_Si_bridges": 40, "oxygens_on_one_Si": 16, "O_O_bonds": 0}, "structure_from_the_learned_potentials": {"cell_angstrom": [10.5, 10.5, 29.0], "elements": "O Si Si Si O O O Si O O O Si Si O Si O Si Si Si O Si O O Si O O O Si Si O O O O O Si O O Si O O Si O O O O Si O O Si O O O O Si O Si O O O Si Si O O Si O O O O O O O O Hf O O Hf O O O O Hf O O Hf Hf O Hf O O O Hf O Hf O O O O O Hf O Hf O O O Hf O O Hf O O Hf Hf O O Hf O O O O Hf Hf O O O O Hf O Hf O O Hf O O O Hf O O O Hf O Hf O O Hf O O O Gd O Dy Dy O Gd O Dy O O O Gd Gd O O O Dy", "tags": "11100011111001000110111001011001110001011000001100101011000001110010000121212211121221122211111221212111221211112122221122111122221211222222112111111111111111111111", "positions_angstrom": [[2.225, 4.389, 11.732], [3.103, 3.214, 11.02], [6.371, 7.398, 9.044], [1.159, 3.825, 5.857], [6.919, 7.622, 5.873], [6.469, 1.469, 6.094], [10.014, 4.391, 9.881], [9.157, 3.003, 10.27], [8.566, 3.483, 14.184], [7.873, 0.449, 11.018], [3.683, 9.879, 11.148], [8.874, 3.632, 6.183], [10.361, 4.846, 8.358], [4.575, 0.483, 18.868], [3.841, 4.795, 5.661], [1.033, 4.197, 7.444], [7.846, 0.888, 6.772], [7.127, 1.155, 9.762], [4.602, 9.887, 9.834], [4.77, 3.497, 5.262], [7.833, 6.738, 11.493], [10.033, 1.827, 9.659], [2.05, 9.773, 13.341], [8.081, 8.376, 6.757], [1.217, 0.791, 8.094], [7.897, 5.378, 12.37], [1.856, 8.238, 7.275], [3.119, 8.972, 12.398], [1.043, 1.138, 9.688], [8.982, 2.022, 6.476], [10.392, 9.069, 8.727], [3.894, 2.403, 12.204], [5.463, 8.504, 9.793], [9.357, 7.3, 11.254], [2.26, 1.358, 6.991], [3.602, 4.779, 7.26], [3.718, 9.927, 8.484], [9.014, 4.374, 12.959], [2.317, 4.683, 5.069], [7.591, 2.755, 9.88], [4.41, 2.336, 13.796], [7.567, 8.204, 8.316], [1.594, 2.268, 5.842], [10.159, 4.002, 5.231], [4.715, 6.122, 5.339], [6.066, 3.047, 6.145], [6.902, 7.854, 12.174], [5.557, 0.736, 9.828], [0.318, 7.854, 7.75], [0.245, 6.421, 8.524], [0.928, 10.476, 10.757], [8.157, 9.908, 6.216], [0.947, 1.663, 13.963], [4.162, 3.597, 8.203], [9.167, 3.078, 11.888], [6.134, 8.495, 13.474], [7.372, 3.883, 5.621], [3.384, 2.216, 7.804], [7.768, 0.681, 8.357], [3.17, 9.232, 7.108], [5.41, 7.195, 6.349], [4.041, 3.841, 9.806], [7.069, 6.387, 10.092], [0.752, 0.072, 13.922], [5.585, 6.609, 7.864], [2.811, 0.039, 6.215], [2.085, 2.243, 10.227], [9.612, 7.793, 6.63], [8.996, 4.578, 7.505], [4.389, 8.449, 6.417], [5.712, 3.369, 7.717], [2.314, 7.651, 11.889], [4.235, 0.053, 23.503], [1.963, 1.735, 20.201], [5.707, 0.054, 22.118], [6.0, 2.006, 18.778], [2.942, 8.81, 23.875], [8.228, 7.052, 21.923], [6.024, 2.414, 13.846], [6.764, 7.34, 18.157], [8.715, 9.781, 15.072], [8.231, 3.553, 21.924], [1.626, 8.832, 20.222], [4.235, 3.553, 23.505], [6.819, 5.306, 22.409], [3.552, 5.454, 18.596], [2.55, 6.971, 19.526], [5.702, 7.054, 22.115], [0.136, 1.803, 23.926], [0.136, 8.804, 23.928], [3.893, 0.652, 16.654], [7.49, 3.246, 18.148], [8.635, 3.77, 19.711], [7.171, 1.763, 20.363], [1.713, 5.283, 20.328], [2.982, 0.054, 21.917], [5.383, 8.802, 23.931], [4.952, 9.549, 16.698], [9.487, 3.553, 23.506], [5.873, 5.07, 16.215], [1.569, 5.308, 22.404], [8.204, 1.108, 15.376], [0.31, 9.92, 15.399], [2.455, 2.928, 17.93], [1.572, 1.805, 22.402], [0.451, 7.056, 22.113], [10.194, 3.485, 18.134], [6.822, 1.803, 22.411], [1.651, 4.772, 15.826], [9.384, 5.675, 19.167], [5.762, 9.114, 18.522], [8.081, 7.059, 19.812], [5.707, 3.554, 22.118], [7.19, 5.252, 20.329], [1.571, 8.806, 22.401], [0.456, 0.055, 22.112], [0.134, 5.305, 23.928], [5.38, 5.305, 23.931], [4.014, 8.503, 19.38], [2.98, 3.739, 19.725], [9.485, 7.054, 23.505], [8.233, 0.047, 21.925], [3.701, 3.638, 14.469], [8.791, 8.281, 16.386], [4.532, 8.652, 13.213], [8.552, 0.12, 19.749], [2.98, 3.556, 21.921], [9.49, 0.051, 23.504], [8.194, 5.306, 23.879], [8.196, 1.806, 23.88], [0.636, 1.836, 18.57], [2.94, 5.31, 23.874], [7.106, 0.156, 18.328], [5.143, 2.262, 16.845], [6.821, 8.804, 22.408], [2.976, 7.063, 21.919], [0.455, 3.556, 22.113], [2.944, 1.806, 23.874], [4.232, 7.056, 23.504], [5.384, 1.803, 23.931], [2.915, 10.306, 19.804], [4.816, 3.235, 19.672], [8.194, 8.803, 23.881], [7.152, 6.608, 16.304], [9.854, 0.401, 18.086], [6.461, 7.527, 14.714], [6.9, 8.866, 20.298], [1.557, 3.714, 13.96], [9.746, 10.211, 13.2], [9.584, 9.502, 10.664], [0.057, 5.376, 17.207], [2.104, 0.129, 17.881], [3.747, 4.363, 16.61], [10.447, 5.11, 13.046], [0.923, 6.182, 11.353], [3.851, 1.081, 14.701], [9.704, 1.909, 20.067], [1.301, 7.135, 17.99], [0.183, 8.99, 17.61], [7.238, 3.302, 15.932], [9.32, 8.692, 19.4], [8.608, 5.32, 16.189], [7.024, 9.843, 13.767], [7.844, 1.461, 13.162]]}, "structure_after_r2SCAN": {"cell_angstrom": [10.5, 10.5, 29.0], "elements": "O Si Si Si O O O Si O O O Si Si O Si O Si Si Si O Si O O Si O O O Si Si O O O O O Si O O Si O O Si O O O O Si O O Si O O O O Si O Si O O O Si Si O O Si O O O O O O O O Hf O O Hf O O O O Hf O O Hf Hf O Hf O O O Hf O Hf O O O O O Hf O Hf O O O Hf O O Hf O O Hf Hf O O Hf O O O O Hf Hf O O O O Hf O Hf O O Hf O O O Hf O O O Hf O Hf O O Hf O O O Gd O Dy Dy O Gd O Dy O O O Gd Gd O O O Dy", "tags": "11100011111001000110111001011001110001011000001100101011000001110010000121212211121221122211111221212111221211112122221122111122221211222222112111111111111111111111", "positions_angstrom": [[2.226, 4.421, 11.664], [3.093, 3.219, 10.994], [6.371, 7.397, 9.046], [1.159, 3.825, 5.857], [6.919, 7.622, 5.873], [6.469, 1.469, 6.094], [10.013, 4.385, 9.869], [9.161, 2.996, 10.254], [8.655, 3.472, 14.152], [7.879, 0.454, 11.005], [3.686, 9.897, 11.136], [8.874, 3.632, 6.183], [10.361, 4.846, 8.358], [4.605, 0.547, 18.807], [3.841, 4.795, 5.661], [1.033, 4.197, 7.444], [7.846, 0.888, 6.772], [7.127, 1.161, 9.758], [4.609, 9.896, 9.828], [4.77, 3.497, 5.262], [7.85, 6.722, 11.467], [10.028, 1.825, 9.63], [2.078, 9.747, 13.328], [8.081, 8.376, 6.757], [1.217, 0.791, 8.094], [7.908, 5.361, 12.345], [1.856, 8.238, 7.275], [3.144, 8.966, 12.375], [1.035, 1.134, 9.685], [8.982, 2.022, 6.476], [10.392, 9.069, 8.727], [3.868, 2.402, 12.173], [5.467, 8.51, 9.784], [9.372, 7.274, 11.207], [2.26, 1.358, 6.991], [3.602, 4.779, 7.26], [3.718, 9.927, 8.484], [9.055, 4.38, 12.925], [2.317, 4.683, 5.069], [7.594, 2.761, 9.866], [4.437, 2.368, 13.749], [7.567, 8.204, 8.316], [1.594, 2.268, 5.842], [10.159, 4.002, 5.231], [4.715, 6.122, 5.339], [6.066, 3.047, 6.145], [6.95, 7.865, 12.137], [5.558, 0.742, 9.813], [0.318, 7.854, 7.75], [0.245, 6.421, 8.524], [0.905, 10.476, 10.756], [8.157, 9.908, 6.216], [0.93, 1.634, 13.885], [4.162, 3.597, 8.203], [9.195, 3.078, 11.863], [6.171, 8.523, 13.426], [7.372, 3.883, 5.621], [3.384, 2.216, 7.804], [7.768, 0.681, 8.357], [3.17, 9.232, 7.108], [5.41, 7.195, 6.349], [4.051, 3.837, 9.797], [7.065, 6.37, 10.077], [0.76, 0.042, 13.868], [5.585, 6.609, 7.864], [2.811, 0.039, 6.215], [2.071, 2.253, 10.203], [9.612, 7.793, 6.63], [8.996, 4.578, 7.505], [4.389, 8.449, 6.417], [5.712, 3.369, 7.717], [2.351, 7.65, 11.841], [4.269, 0.122, 23.405], [1.993, 1.802, 20.13], [5.741, 0.124, 22.02], [6.032, 2.062, 18.708], [2.976, 8.88, 23.778], [8.261, 7.122, 21.826], [6.053, 2.444, 13.756], [6.797, 7.437, 18.074], [8.73, 9.735, 15.0], [8.264, 3.623, 21.827], [1.655, 8.901, 20.127], [4.269, 3.623, 23.408], [6.853, 5.376, 22.312], [3.608, 5.526, 18.573], [2.604, 7.025, 19.48], [5.736, 7.124, 22.018], [0.17, 1.872, 23.828], [0.169, 8.874, 23.831], [3.917, 0.713, 16.627], [7.528, 3.301, 18.101], [8.659, 3.857, 19.646], [7.202, 1.836, 20.28], [1.746, 5.348, 20.247], [3.016, 0.124, 21.82], [5.417, 8.872, 23.833], [4.949, 9.607, 16.652], [9.521, 3.623, 23.408], [5.927, 5.159, 16.162], [1.602, 5.377, 22.306], [8.257, 1.065, 15.307], [0.306, 9.91, 15.338], [2.476, 2.99, 17.879], [1.606, 1.875, 22.305], [0.485, 7.126, 22.015], [10.233, 3.581, 18.116], [6.856, 1.873, 22.313], [1.67, 4.813, 15.758], [9.381, 5.776, 19.068], [5.782, 9.188, 18.466], [8.088, 7.14, 19.736], [5.741, 3.624, 22.021], [7.224, 5.327, 20.241], [1.605, 8.876, 22.304], [0.49, 0.125, 22.015], [0.167, 5.374, 23.831], [5.414, 5.374, 23.834], [4.04, 8.578, 19.322], [3.018, 3.803, 19.669], [9.519, 7.124, 23.408], [8.267, 0.117, 21.828], [3.753, 3.696, 14.398], [8.85, 8.27, 16.337], [4.568, 8.631, 13.164], [8.578, 0.209, 19.675], [3.014, 3.626, 21.824], [9.524, 0.121, 23.407], [8.227, 5.376, 23.782], [8.23, 1.876, 23.783], [0.653, 1.921, 18.53], [2.974, 5.379, 23.777], [7.128, 0.218, 18.261], [5.186, 2.311, 16.786], [6.854, 8.874, 22.311], [3.009, 7.133, 21.822], [0.488, 3.626, 22.016], [2.977, 1.876, 23.777], [4.266, 7.125, 23.406], [5.417, 1.873, 23.834], [2.945, 10.364, 19.729], [4.843, 3.3, 19.56], [8.227, 8.873, 23.784], [7.227, 6.663, 16.264], [9.889, 0.483, 18.053], [6.548, 7.587, 14.675], [6.902, 8.93, 20.216], [1.573, 3.705, 13.916], [9.775, 10.142, 13.126], [9.562, 9.491, 10.671], [0.096, 5.445, 17.146], [2.144, 0.202, 17.818], [3.787, 4.432, 16.574], [10.468, 5.155, 12.981], [0.956, 6.2, 11.306], [3.869, 1.132, 14.67], [9.731, 1.993, 20.011], [1.37, 7.154, 17.938], [0.244, 9.036, 17.589], [7.274, 3.365, 15.889], [9.324, 8.778, 19.357], [8.651, 5.355, 16.114], [7.04, 9.881, 13.692], [7.865, 1.465, 13.148]]}, "notes_on_the_results": {"known_limit": "Where our DFT code holds a lanthanide's 4f shell in the core, it uses pslibrary's PAW files with an added f projector. That projector was set by agreement with VASP, so a repeat in VASP isn't wholly independent. "}, "run_times": ["melt and quench of 2 cells with the learned potential PET-MAD, 64 runs (164 atoms): 2,118 to 5,476 s each on 4 vCPUs (AMD EPYC, Intel Xeon).", "r²SCAN relaxation in VASP, 128 runs (164 atoms): 1,031 to 5,583 s each on 16 vCPUs (AMD EPYC, Intel Xeon).", "HSE06 single point in VASP, 4 runs (164 atoms): 1,487 to 2,239 s each on 16 vCPUs (AMD EPYC)."]}